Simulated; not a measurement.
{"formula": "Al11O15N", "space_group": "P1", "property": "self-trapping of a carrier as a small polaron", "of": {"carrier": "electron"}, "method": {"name": "r²SCAN supercell at one k-point, searched from several distortions in PBEsol, with the carrier's self-interaction avoided by taking its energy from an orbital of the distorted, neutral cell and its forces from a run with a twentieth of it", "program": "VASP 6.6.1, with our DFT code for the permittivities", "known_error": "In 34 cases in oxides and halides, of which only three were free holes, it agreed with measurement on whether a carrier traps itself."}, "notes": ["But for a few atoms, the crystal's cell is nearly 2 copies of a smaller one. The smaller cell's bands and phonon branches are folded into this one's zone, so a gap may be direct, or a state or mode lie at Γ, only by that folding.", "Only a few of the crystal's bonds and sites were distorted, so a trap elsewhere isn't ruled out.", "The remaining notes are on the crystal's structure and ground state.", "The gap in r²SCAN is typically 20 to 30% too narrow, by our tests."], "structure": {"cell": {"a": 5.58, "b": 5.642, "c": 7.872, "alpha": 89.85, "beta": 88.84, "gamma": 89.77}, "sites": [["Al", "1a", 0, 0, 0], ["Al", "1a", 0.0009, 0.4875, 0.0002], ["Al", "1a", 0.0145, 0.2455, 0.6168], ["Al", "1a", 0.0311, 0.7396, 0.3555], ["Al", "1a", 0.2668, 0.2421, 0.2382], ["Al", "1a", 0.2721, 0.7498, 0.7372], ["Al", "1a", 0.5007, 0.745, 0.1191], ["Al", "1a", 0.5196, 0.236, 0.8568], ["Al", "1a", 0.5343, 0.002, 0.4844], ["Al", "1a", 0.5328, 0.4884, 0.4743], ["Al", "1a", 0.7596, 0.7499, 0.738], ["O", "1a", 0.0163, 0.9745, 0.7453], ["O", "1a", 0.0171, 0.5157, 0.7461], ["O", "1a", 0.035, 0.4869, 0.2278], ["O", "1a", 0.0365, 0.9951, 0.2283], ["O", "1a", 0.242, 0.7405, 0.978], ["O", "1a", 0.2484, 0.2436, 0.9927], ["O", "1a", 0.2812, 0.2465, 0.4818], ["O", "1a", 0.283, 0.7342, 0.4968], ["O", "1a", 0.497, 0.4889, 0.245], ["O", "1a", 0.4975, 0.9958, 0.2508], ["O", "1a", 0.5161, 0.5079, 0.7297], ["O", "1a", 0.7531, 0.2488, 0.4987], ["O", "1a", 0.7619, 0.7383, 0.4896], ["O", "1a", 0.7754, 0.7425, 0.9853], ["O", "1a", 0.7877, 0.2458, 0.972], ["N", "1a", 0.5149, 0.9737, 0.727]], "relaxed_in": "r²SCAN", "starting_structure": "a calculated one from the Materials Project"}, "values": {"trapping_energy_eV": 0.0}, "ground_state": {"method": "r²SCAN", "program": "our DFT code", "energy_above_hull_meV_per_atom": 53, "magnetic_order": "none"}, "notes_on_the_results": {"notes": ["The supercell has 108 atoms, and its images lie 11.1 Å apart. In that cell, at one mean-value k-point, away from Γ, VASP relaxed four starting distortions with PBEsol, in which none bound the electron, and then the likeliest of them with r²SCAN. In r²SCAN, at that k-point, the undistorted cell's lowest empty orbital is 56% on O and 41% on Al, counting only what lies within spheres about the atoms, which would miss much of it if it is s-like.", "No self-trapped electron was found. From the likeliest starting structure it spread too far to count as localised in both functionals, even when the forces that it exerts on the atoms were artificially increased. So the trapping energy is given as 0. A large polaron, wider than the cell, isn't ruled out.", "A starting distortion around a single atom was calculated for Al, and for no other element. A lower state may have been missed, since the starting structures covered three of the eleven sites of Al."]}, "run_times": {"this_property": ["Our DFT code, r²SCAN single point (27 atoms, 36 k-points): 31 s on 4 vCPUs (Intel Xeon Platinum 8375C).", "Our DFT code, r²SCAN DFPT Γ-point phonons, permittivity and Born charges with their ground state (27 atoms, 36 k-points, further k-points of its own for the field's response): 62 s on 16 vCPUs (AMD EPYC).", "pydefect, finite-size charge corrections: 2 s on 4 vCPUs (AMD EPYC)."]}}